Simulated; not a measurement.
{"formula": "AlAs", "space_group": "F-43m", "property": "relaxed structure and ground state", "method": {"name": "PBEsol", "program": "VASP 6.6.1", "in_general": "The crystal is relaxed with density functional theory in VASP, a plane-wave PAW code, using PBEsol, a GGA functional, with spin. DFT starts from a learned potential's guess (PET-MAD or PET-OMat) where that lies near the starting structure, and from the starting structure too where the guess goes far. A few collinear magnetic orders are tried wherever a moment survives, and the relaxation keeps the starting symmetry unless such an order lowers it. All this is at 0 K, for perfectly ordered crystals, without zero-point energy, spin–orbit coupling, a Hubbard U or long-range dispersion forces. VASP gives the energies, forces and stresses, and our own optimiser moves the atoms and the cell, with the stress corrected for the finite cutoff."}, "values": {"volume_Å3_per_atom": 22.87, "density_g_per_cm3": 3.7, "formation_energy_eV_per_atom": -0.444, "band_gap_eV": 1.34, "least_direct_gap_eV": 1.9, "magnetic_order": "none"}, "structure": {"cell": {"a": 5.677}, "sites": [["Al", "4a", 0, 0, 0], ["As", "4c", 0.25, 0.25, 0.25]], "relaxed_in": "PBEsol", "starting_structure": "a measured one from the Crystallography Open Database", "before_relaxation": {"space_group": "F-43m", "cell": {"a": 5.661}, "sites": [["Al", "4a", 0, 0, 0], ["As", "4c", 0.25, 0.25, 0.25]]}}, "measured": ["Measured at an unlisted temperature: a = 5.661 Å (Leszczynski et al., Crystal Research and Technology 27, 97, 1992; COD 1540257). The relaxed volume is 0.8% larger."], "notes_on_the_results": {"notes": ["Relaxed AlAs: space group F-43m, 2 atoms in the primitive cell, 22.87 Å³ per atom, 3.70 g/cm³", "Neighbours: Al has 4 As at 2.46 Å [AlAs₄ tetrahedron]. As has 4 Al at 2.46 Å.", "Formation energy: −0.444 eV per atom, from fcc Al (space group Fm-3m) and grey As (space group R-3m).", "Magnetism: no moments survive from a start with parallel spins.", "Band gap (PBEsol): 1.34 eV, indirect, from Γ to X. The least direct gap is 1.90 eV, at Γ."]}, "run_times": {"this_calculation": ["VASP, PBEsol single point, 2 runs (2 atoms): 4 s (432 k-points) and 6 s (5×5×5 k-mesh, spin-polarised, light settings) on 16 vCPUs (AMD EPYC).", "The learned potential PET-OMat, finite-difference Hessian to precondition DFT's relaxation (2 atoms): 10 s on 4 vCPUs (AMD EPYC).", "VASP, PBEsol relaxation (2 atoms, 5×5×5 k-mesh, 3 steps): 9 s on 16 vCPUs (AMD EPYC).", "VASP, PBEsol single point with band energies (2 atoms, 6×6×6 k-mesh, bands at 85 k-points): 11 s on 16 vCPUs (AMD EPYC).", "Together these used 8.7 vCPU-minutes."]}}